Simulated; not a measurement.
{"formula": "Ti2Mn2RhIrGe2", "space_group": "P-4m2", "property": "elastic stiffness", "method": {"name": "r²SCAN, from the stresses under strains of about 1% with the atoms relaxed, at 0 K", "program": "dft", "known_error": "In our tests of r²SCAN on semiconductors and insulators without moments, the bulk modulus was typically 6% from the measured one (167 crystals), and the shear modulus 4%, mostly too high (57). The strained cells have tetrahedra with Blöchl's correction."}, "notes": ["The constants are the independent ones, in Voigt's notation, with x along a and y in the plane of a and b.", "The first three moduli are a polycrystal's, as Hill's means of Reuss's and Voigt's bounds, and they give the sound speeds and the Debye temperature. The hydrostatic bulk modulus is a single crystal's, in the limit of zero pressure. The minimum conductivity is Cahill's estimate of what vibrations alone would carry in the same solid fully disordered, at high temperature, and isn't the crystal's.", "An elastically stable crystal can still have unstable vibrations.", "The values leave out spin–orbit coupling.", "The remaining notes are on the crystal's structure and ground state.", "In an intermetallic compound, boride, carbide or silicide of a transition metal, the gap in r²SCAN can be too wide as well as too narrow."], "structure": {"cell": {"a": 4.211, "c": 5.956}, "sites": [["Ti", "2g", 0, 0.5, 0.2499], ["Mn", "1a", 0, 0, 0], ["Mn", "1c", 0.5, 0.5, 0.5], ["Rh", "1b", 0.5, 0.5, 0], ["Ir", "1d", 0, 0, 0.5], ["Ge", "2g", 0, 0.5, 0.7527]], "relaxed_in": "r²SCAN", "starting_structure": "a calculated one from the Open Quantum Materials Database"}, "values": {"bulk_modulus_GPa": 231, "shear_modulus_GPa": 117, "young_modulus_GPa": 301, "poisson_ratio": 0.28, "elastically_stable": true, "elastic_constants_GPa": {"C11": 388, "C12": 151, "C13": 153, "C33": 386, "C44": 118, "C66": 116}, "density_g_per_cm3": 10.2, "hydrostatic_bulk_modulus_GPa": 231, "bulk_modulus_bounds_GPa": [231, 231], "shear_modulus_bounds_GPa": [117, 117], "universal_anisotropy_index": 0.0, "bulk_over_shear_modulus": 1.96, "young_moduli_along_x_y_z_GPa": [302, 302, 299], "linear_compressibilities_along_x_y_z_per_TPa": [1.45, 1.45, 1.45], "longitudinal_sound_speed_km_per_s": 6.17, "transverse_sound_speed_km_per_s": 3.4, "mean_sound_speed_km_per_s": 3.79, "debye_temperature_K": 477, "minimum_lattice_thermal_conductivity_W_per_m_K": 1.3}, "ground_state": {"method": "r²SCAN", "program": "dft", "energy_above_hull_meV_per_atom": 152, "magnetic_order": "none"}, "run_times": {"this_property": ["r²SCAN relaxation in a fixed cell for the elastic constants, 4 runs (8 atoms, 3,072 k-points): from 41 s to 90 s (both of those: 4 steps) on 16 vCPUs, summing to 4.5 min."]}}